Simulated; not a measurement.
{"formula": "BaLaGaO4", "space_group": "P2_12_12_1", "property": "Pockels effect", "method": {"name": "r²SCAN perturbation theory for χ⁽²⁾, the Raman tensors, the Born charges and the vibrations at Γ, in a clamped cell at 0 K and at low optical frequency", "program": "The DFT code, with our own scripts for combining those by Veithen, Gonze and Ghosez's formula", "known_error": "In our tests on ten bulk crystals with gaps over 1.5 eV in r²SCAN, a main entry was typically 16% from the measured one and 0.6 to 1.3 times it, but three or four times off against films of AlN and GaN, and other entries were rougher."}, "notes": ["r is in Voigt's notation, with x, y and z along a, b and c. Symmetry gives the entries that aren't listed, and all change sign in the inverted crystal.", "Each largest value is over all polarisations of the light and directions of the field. The field's sense, which isn't given, is the one that makes r positive, and its parts' signs follow that.", "A field E changes the refractive index n by −n³rE/2.", "The remaining notes are on the crystal's structure and ground state.", "The gap in r²SCAN is typically 20 to 30% too narrow, by our tests."], "values": {"largest_r_pm_per_V": 0.97, "largest_n3r_pm_per_V": 7.85, "largest_n3r_over_the_permittivity_along_the_field_pm_per_V": 0.37, "of_the_largest_r": {"light_polarised": "at θ = 57° from z and φ = 39° from x", "field": "at θ = 51° from z and φ = 60° from x", "electrons_part_pm_per_V": 0.2, "ions_part_pm_per_V": 0.77, "clamped_permittivity_along_the_field": 21.5, "vibrations_that_give_most": [{"frequency_cm-1": 157, "part_pm_per_V": 0.35, "kinetic_energy": "39% on Ga, 34% on O and 21% on Ba"}, {"frequency_cm-1": 173, "part_pm_per_V": 0.32, "kinetic_energy": "44% on O, 33% on La and 22% on Ga"}]}, "of_the_largest_n3r_over_the_permittivity": {"light_polarised": "at θ = 64° from z and φ = 43° from x", "field": "at θ = 35° from z and φ = 53° from x", "refractive_index": 2.008, "r_pm_per_V": 0.95, "electrons_part_pm_per_V": 0.2, "ions_part_pm_per_V": 0.76, "clamped_permittivity_along_the_field": 20.8, "vibrations_that_give_most": [{"frequency_cm-1": 173, "part_pm_per_V": 0.5, "kinetic_energy": "44% on O, 33% on La and 22% on Ga"}]}, "r_pm_per_V": {"r52": 0.91, "r63": 0.9, "r41": 0.65}, "electrons_parts_pm_per_V": {"r52": 0.18, "r63": 0.18, "r41": 0.17}, "ions_parts_pm_per_V": {"r52": 0.74, "r63": 0.72, "r41": 0.48}, "refractive_indices_for_light_polarised": {"along a": 1.994, "along b": 2.022, "along c": 2.014}}, "structure": {"cell": {"a": 5.913, "b": 7.264, "c": 10.011}, "sites": [["Ba", "4a", 0.0096, 0.0812, 0.4206], ["La", "4a", 0.0146, 0.2469, 0.7997], ["Ga", "4a", 0.0143, 0.5317, 0.4158], ["O", "4a", 0.0016, 0.4007, 0.5746], ["O", "4a", 0.1474, 0.7516, 0.4633], ["O", "4a", 0.2416, 0.4421, 0.3044], ["O", "4a", 0.2456, 0.9879, 0.1808]], "relaxed_in": "r²SCAN", "starting_structure": "a measured one from the Crystallography Open Database"}, "ground_state": {"method": "r²SCAN", "program": "dft", "energy_above_hull_meV_per_atom": 0, "magnetic_order": "none"}, "notes_on_the_results": {"notes": ["The electrons' response keeps r²SCAN's own gap, which is about 4.7 eV on its k-mesh, though a mesh can miss the band edges. The cell is clamped, as above its acoustic resonances, so the part that a piezoelectric strain adds is left out.", "The product n³r is largest for about the same light and field as r."]}, "run_times": {"this_property": ["r²SCAN DFPT Raman tensors and χ⁽²⁾ with their ground state (28 atoms, 18 k-points, 60-point k-mesh for the density and further k-points of its own for the field's response): 2.4 min on 16 vCPUs (AMD EPYC).", "r²SCAN DFPT Γ-point phonons, permittivity and Born charges with their ground state (28 atoms, 24 k-points, further k-points of its own for the field's response): 3.9 min on 16 vCPUs (Intel Xeon).", "Together these used 1.7 vCPU-hours."]}}